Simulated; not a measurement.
{"formula": "NiMoO4", "space_group": "P2/c", "property": "band gap", "method": {"name": "HSE06, without phonons or spin–orbit coupling", "program": "dft", "known_error": "In our tests on 44 magnetic insulators of 3d metals, HSE06 missed the measured gap, mostly an edge of absorption, by 0.7 eV on average, and was usually too wide."}, "notes": ["Whether the gap is direct is judged in the zone of the magnetic cell, which is twice as large as the crystal's primitive cell and folds its bands.", "Excitations within a partly filled d shell can absorb light far below this gap.", "The remaining notes are on the crystal's structure and ground state.", "r²SCAN+U can choose the wrong magnetic order, or give one to a crystal that really has none."], "structure": {"cell": {"a": 4.603, "b": 5.687, "c": 4.871, "beta": 90.78}, "sites": [["Ni", "2e", 0, 0.161, 0.25], ["Mo", "2f", 0.5, 0.6862, 0.25], ["O", "4g", 0.2425, 0.1219, 0.9055], ["O", "4g", 0.2798, 0.3922, 0.4341]], "relaxed_in": "r²SCAN+U (U = 2.4 eV on Ni and 2.7 eV on Mo)", "starting_structure": "a calculated one from the Materials Project"}, "values": {"band_gap_eV": 3.28, "gap_type": "indirect", "least_direct_gap_eV": 3.35, "sizes_of_the_largest_moments_within_atomic_spheres_μB": {"Ni": 1.7}}, "measured": ["Measured: band gap 1.7 eV (polycrystal, 295 K, optical reflectance edge).", "Measured on NiMoO4 (C2/m): ordered moment 1.62 μB (for Ni, 1.5 K, neutron powder diffraction).", "Measured on NiMoO4 (C2/m): ordered moment 1.45 μB (for Ni, 1.5 K, neutron powder diffraction)."], "ground_state": {"method": "r²SCAN+U", "program": "dft", "energy_above_hull_meV_per_atom": 0, "band_gap_eV": 2.46, "magnetic_order": "antiferromagnetic"}, "run_times": {"this_property": ["HSE06 single point with band energies (24 atoms, 30 k-points, bands at 6 k-points, spin-polarised): 4.0 min on 16 vCPUs (AMD EPYC)."]}}